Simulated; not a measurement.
{"formula": "FeNi2Rh", "space_group": "I4/mmm", "property": "electric field gradients and quadrupole couplings", "method": {"name": "r²SCAN", "program": "our DFT code", "known_error": "In our tests on 74 crystals, none a known magnet or with a U, 83 quadrupole couplings lay typically 10% from the measured ones, but small ones can be far off, and in four salts with nearly degenerate d orbitals Fe's Mössbauer splittings were mostly 1.6 to 3 times too large."}, "notes": ["The gradients are for atoms at rest. Vzz is the tensor's principal value of largest size. A coupling is the size of eQVzz/h, for the isotope's tabulated quadrupole moment Q (Stone, IAEA, INDC(NDS)-0833, 2021).", "The gradient at Ni is less sure than the known error says. In our repeats of gradients over 0.3 × 10²¹ V/m² that passed our other checks, our DFT code's and VASP's sizes differed by over a quarter at 17 of 48 sites of Ni and 12 of 44 of Ir, against 4% of all others.", "The gradients are those of the magnetic state, whose order, uneven filling of the orbitals or slight distortion can give a site a gradient or an asymmetry that the structure's symmetry forbids. Where it makes a site's atoms differ, the largest is given. An NQR line leaves out the hyperfine field of that order, which would split it.", "The remaining notes are on the crystal's structure and ground state.", "r²SCAN puts the magnetic metals Cr, Fe and Co too low in energy beside many of their compounds, so one that has been made can seem unstable, most of all where that element is among its competing phases.", "r²SCAN can give a metal moments that are too large, or that the real one lacks, and can choose the wrong order."], "caution": "Some of these results are doubtful; see the notes after them.", "structure": {"cell": {"a": 3.599, "c": 7.33}, "sites": [["Fe", "2a", 0, 0, 0], ["Ni", "4d", 0, 0.5, 0.25], ["Rh", "2b", 0, 0, 0.5]], "relaxed_in": "r²SCAN", "starting_structure": "a calculated one from the Alexandria database"}, "values": {"sites": {"Fe": {"Vzz_1e21_V_per_m2": 1.18, "asymmetry": 0.0}, "Ni": {"Vzz_1e21_V_per_m2": -1.97, "asymmetry": 0.0, "Vzz_axis": "along c", "isotope": "61Ni", "quadrupole_coupling_size_MHz": 7.7, "highest_NQR_line_MHz": 3.85}, "Rh": {"Vzz_1e21_V_per_m2": -2.68, "asymmetry": 0.0}}}, "ground_state": {"method": "r²SCAN", "program": "our DFT code", "energy_above_hull_meV_per_atom": 20, "magnetic_order": "ferromagnetic"}, "notes_on_the_results": {"notes": ["By Löwdin's projections, Ni's d orbitals hold 8.77 electrons, and dxy + dx²−y² − (dxz + dyz)/2 − dz² is −0.02, with z along the axis of Vzz. These counts move charge from anions to cations, so they compare only between sites with like neighbours, and to about 0.03 electron. A positive imbalance makes Vzz more positive, but uneven p orbitals, which aren't counted, often outweigh it.", "At Fe and Rh, a coarser mesh of k-points may change the gradient by up to a quarter, or by 0.04 × 10²¹ V/m² where it is small.", "The remaining notes are on the crystal's structure and ground state.", "The crystal lies 20 meV per atom above another structure of this formula, one from Alexandria in space group P4/mmm.", "The ground state leaves out spin–orbit coupling, which is strong on Rh, and can change or remove the moments, and with them the order and any gap."]}, "run_times": {"this_property": ["Our DFT code, r²SCAN single point with electric field gradients, 2 runs (4 atoms, spin-polarised): 29 s (8,192 k-points) and 1.9 min (21,296 k-points) on 16 vCPUs (Intel Xeon).", "Our DFT code, r²SCAN single point (4 atoms, 4,500 k-points, spin-polarised): 2.0 min on 4 vCPUs (Intel Xeon).", "Together these used 47 vCPU-minutes."]}}